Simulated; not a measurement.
{"formula": "Ba2Ir3O9", "space_group": "I23", "property": "dilute substitutional solute", "of": {"solute": "Zn"}, "method": {"name": "r²SCAN supercell, relaxed in a fixed cell and corrected for its strain", "program": "dft", "known_error": "In pure non-magnetic metals, plain r²SCAN missed 22 measured heats of solution by 0.13 eV on average and up to 0.5, 32 changes of volume by 0.6 Å³ and up to 3.8, with transition metals' the worst, and 18 bindings with a vacancy by 0.07 eV and up to 0.2, and all three heats at saturation were 0.3 to 0.7 eV too high; no compound was checked; no magnet was checked in this functional."}, "notes": ["An element's sites are numbered in the order in which the structure lists them.", "The values leave out spin–orbit coupling.", "The remaining notes are on the crystal's structure and ground state.", "Without a U, r²SCAN can turn an insulating oxide or halide with moments into a metal.", "The magnetic orders were compared without spin–orbit coupling, which is strong on Ir, and can change which is lowest.", "r²SCAN can give a metal moments that are too large, or that the real one lacks, and can choose the wrong order."], "caution": "The crystal's structure or ground state is in some doubt; see the notes after the results.", "structure": {"cell": {"a": 9.455}, "sites": [["Ba", "8c", 0.1893, 0.1893, 0.1893], ["Ir", "12e", 0.3435, 0.5, 0], ["O", "12d", 0.3594, 0, 0], ["O", "24f", 0.0154, 0.3433, 0.7053]], "relaxed_in": "r²SCAN", "starting_structure": "a calculated one from the Materials Project"}, "values": {"replaces": "Ir", "heat_of_solution_from_its_element_eV": -0.76, "chemical_potential_of_the_replaced_atom_for_that_heat_from_its_element_eV": -0.7, "heat_of_solution_at_saturation_eV": 1.6, "change_of_volume_Å3_per_solute_atom": 0.4}, "ground_state": {"method": "r²SCAN", "program": "dft", "energy_above_hull_meV_per_atom": 0, "magnetic_order": "antiferromagnetic"}, "notes_on_the_results": {"notes": ["One atom of Zn took the place of one of Ir or Ba or O in an antiferromagnetic supercell of 56 atoms that repeats every 8.2 Å, and the atoms were relaxed in the fixed cell. Each of 16 unlike sites was calculated.", "Its heat of solution on Ir is −0.76 eV, counted from hcp Zn (space group P6_3/mmc), so dissolving it gives off heat. That is for the growth of the host that favours the solute most, with a chemical potential, counted from the element at 0 K, of −0.70 eV for Ir, in equilibrium with O₂ gas at 1000 K and 1 bar and solid Ba₂IrO₅ from Alexandria. The heat would be −0.69 eV on Ir, −0.69 eV on Ir, −0.67 eV on Ir, 0.50 eV on Ba, 0.50 eV on Ba, 2.09 eV on O1, 2.12 eV on O1, 2.14 eV on O1, 2.17 eV on O1, 2.37 eV on O2, 2.49 eV on O2, 2.50 eV on O2, 2.53 eV on O2, 2.62 eV on O2 and 2.63 eV on O2, in the growth that favours each. So those differences needn't be site preferences. The Zn prefers the site of Ir to that of Ba by 1.33 eV where the host is grown poorest in Ir, the site of Ir to that of Ba by 1.21 eV where it is poorest in Ba, and the site of Ir to that of Ba by 1.15 eV where it is poorest in O. At saturation the heat on Ir is 1.60 eV, with chemical potentials, counted from the elements at 0 K, of −2.31 eV for Zn and −0.65 eV for Ir, in equilibrium with O₂ gas at 1000 K and 1 bar, solid IrO₂ from the Materials Project and solid Ba₂ZnIrO₆ from Alexandria. That heat depends on how stable solid Ba₂ZnIrO₆ really is, for which only a predicted structure was used. The higher the heat at saturation, the less dissolves.", "With the Zn on Ir, relaxing moves the nearest atoms: 6 O by 0.10 Å outwards on average. The Zn ends 0.04 Å off the site, and as nearest neighbours has 6 O at 2.00 to 2.15 Å. By the cell's stress and the host's bulk modulus, each atom of Zn would swell the crystal by 0.4 Å³, or 3% of a mean atom's volume. The Zn itself has next to no moment. The cell has a net moment of 1.91 μB.", "On Ir the Zn would change the volume by +0.7 Å³, and has 6 O at 2.00 to 2.19 Å. On Ir it would change the volume by +0.9 Å³, and has 6 O at 2.00 to 2.19 Å. On Ir it would change the volume by +0.0 Å³, and has 6 O at 2.03 to 2.18 Å. On Ba it would change the volume by −7.0 Å³, ends 1.05 Å off the site, and has 5 O at 2.09 to 2.47 Å.", "With the Zn on O1, a check fails. It changes the moments of atoms over 5.0 Å away by up to 0.6 μB, so the supercell has left the crystal's magnetic state. With the Zn on O2, a check fails. It changes the moments of atoms over 5.0 Å away by up to 0.3 μB, so the supercell has left the crystal's magnetic state. With the Zn on O2 or O2, a check fails. It changes the moments of atoms over 5.0 Å away by up to 0.4 μB, so the supercell has left the crystal's magnetic state. That bears only on a much dearer site's figure.", "No site between the atoms was calculated. Each cell was relaxed again after the Zn had been pushed 0.3 Å off its place, so that no symmetry could hold it. That lowered the cell's energy by 0.69 eV for the lone Zn on O1, and the results above are for that form. A lower form may still have been missed. Zero-point motion and the entropy of vibrations are left out.", "The remaining notes are on the crystal's structure and ground state.", "In its magnetic order, a distortion shifts atoms by up to 0.02 Å, which is averaged out in the structure that is given.", "Spin–orbit coupling takes the ground state's density of states at the Fermi level from 0.33 to 0.49 per eV per atom.", "Spin–orbit coupling takes the ground state's largest spin moment from 0.42 to 0.13 μB."]}, "run_times": {"this_property": ["Choice of a supercell: 1 s on 16 vCPUs (AMD EPYC).", "r²SCAN single point, 20 runs (56 atoms, 180 k-points, spin-polarised): 3.0 to 17 min each on 16 vCPUs (AMD EPYC), summing to 3.1 h.", "r²SCAN relaxation in a fixed cell, 49 runs (56 atoms, 18 k-points, spin-polarised): from 82 s (6 steps) to 8.0 min (17 steps) on 16 vCPUs (AMD EPYC), summing to 2.3 h.", "Together these used 87 vCPU-hours.", "Its runs, timed or not, include those on the perfect crystal, but not any shared ones behind its elements' energies and its competing phases."]}}